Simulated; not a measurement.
{"formula": "AcNbVO6", "space_group": "C2", "property": "effective masses", "method": {"name": "r²SCAN+U without spin–orbit coupling or phonons, as the bare bands' conductivity masses, averaged over each edge's carriers at 300 K", "program": "The DFT code and BoltzTraP2 26.3.1"}, "notes": ["A carrier's mass is the harmonic mean over directions.", "The distance to the next band is the least at one k-point, among the states within 0.1 eV of the edge.", "A density-of-states mass is that of one band with both spins which would hold as many carriers.", "The moments are held in their order, which a real crystal may have lost at 300 K. Another order, even of nearly the same energy, can halve or double a heavy mass.", "Values are capped at 50 mₑ. A heavier mass is only rough, and the interpolation's noise can make it far too light.", "These masses can depend strongly on the U, and with the same U two codes differed by a quarter in one of our tests. Real carriers in such a crystal may hop as small polarons, which are left out.", "Coordinates of k are in the reciprocal axes of the conventional cell.", "The remaining notes are on the crystal's structure and ground state.", "r²SCAN+U can choose the wrong magnetic order, or give one to a crystal that really has none.", "A U can give moments to a compound with one d electron that really has none, as it does the metal SrVO₃, and VO₂, whose ions really pair."], "caution": "Some of these results are doubtful; see the notes after them.", "values": {"electron_mass_mₑ": 14, "electron_masses_by_direction_mₑ": {"at 6° from the normal to the bc plane": 10, "along b": 11, "at 6° from c": 35}, "electron_density_of_states_mass_mₑ": 13, "effective_density_of_conduction_states_at_300_K_per_cm3": 1.2e+21, "conduction_bottom_at": "near k = (0.25, 1, 0.14)", "distance_to_the_next_conduction_band_of_its_spin_eV": 0.03, "distance_to_the_conduction_bottom_of_the_other_spin_eV": 0.68, "hole_mass_mₑ": 9.3, "hole_masses_by_direction_mₑ": {"along [10−1]": 3.4, "at 4° from [101]": "over 50", "along b": "over 50"}, "hole_density_of_states_mass_mₑ": 12, "effective_density_of_valence_states_at_300_K_per_cm3": 1.1e+21, "valence_top_at": "near k = (0.01, 0.66, −0.47)", "distance_to_the_next_valence_band_of_its_spin_eV": 1.46, "distance_to_the_valence_top_of_the_other_spin_eV": 1.43}, "structure": {"cell": {"a": 5.139, "b": 9.146, "c": 5.349, "beta": 91.5}, "sites": [["Ac", "2a", 0, 0, 0], ["Nb", "2b", 0, 0.662, 0.5], ["V", "2b", 0, 0.3366, 0.5], ["O", "4c", 0.1173, 0.4979, 0.2927], ["O", "4c", 0.1866, 0.1913, 0.2901], ["O", "4c", 0.2001, 0.8107, 0.3]], "relaxed_in": "r²SCAN+U (U = 1 eV on V)", "starting_structure": "a calculated one from the Alexandria database"}, "ground_state": {"method": "r²SCAN+U", "program": "dft", "energy_above_hull_meV_per_atom": 41, "magnetic_order": "ferromagnetic", "kind_of_order_is_decided_in_this_method": false}, "notes_on_the_results": {"notes": ["Holes, whose edge lies at a point near k = (0.01, 0.66, −0.47): 3.44 mₑ along [10−1], 52 at 4° from [101] and 68 along b, with a harmonic mean of 9.25. Their density-of-states mass, that of one band with both spins which would hold as many carriers as all their valleys do, is 12.3 mₑ. At the edge's own wavevector, the next band of its spin lies 1.75 eV lower. Among the states within 0.1 eV of the edge, that vertical distance falls to about 1.46 eV. The other spin's edge lies about 1.43 eV lower.", "HSE06 puts the valence top at zone-boundary point k = (0, 1, 0.5), so the holes' masses may differ from these.", "The gap of these bands, 1.41 eV, is well under HSE06's, 3.01, but HSE06 can overstate the gaps of such compounds, so either may be the nearer.", "The remaining notes are on the crystal's structure and ground state.", "The magnetic order is undecided, since the lowest states are too close to rank with confidence.", "The gap depends on the order: in r²SCAN+U and on the same k-points, another state, with opposed spins and no net moment, has a gap that is 0.08 eV wider."], "on_the_method": {"known_error": "We have no test on magnets or on bands as narrow as its electrons' and holes', whose masses depend strongly on the functional and the U, and whose real carriers often hop as small polarons."}}, "run_times": {"this_property": ["r²SCAN+U single point with band energies, 5 runs (9 atoms, 320 k-points, spin-polarised): from 39 s (bands at 2 k-points) to 76 s (bands at 320 k-points) on 16 vCPUs (Intel Xeon), summing to 4.8 min.", "BoltzTraP2, band interpolation and Boltzmann transport (9 atoms, 3 bands, 390 irreducible k-points): 4 s on 4 vCPUs (AMD EPYC).", "Together these used 77 vCPU-minutes."]}}